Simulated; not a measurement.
{"material": "amorphous Al₃₉B₃₂Si₂₉ oxynitride with 49% N", "nominal_atomic_percent": {"Al": 16.8, "B": 13.79, "N": 27.89, "O": 29.03, "Si": 12.49}, "how_its_cells_were_made": "The learned potential PET-MAD-S 1.6 cooled 6 melts of about 101 atoms (starting temperature 3800 to 4300 K) at 100 to 120 K/ps, with its pressure corrected to DFT's, to 45% of their starting temperature, and then to 300 K in a few ps. VASP, in r²SCAN+rVV10 without spin, then relaxed each glass's atoms and volume at 0 K. Springs kept the hot anions from pairing. So fast a quench leaves more disorder than a real glass has, and the composition may really crystallise or unmix.", "cell": "Number 2 of 6. One cell's values scatter about the glass's.", "atoms_in_the_cell": {"Al": 17, "B": 14, "N": 27, "O": 30, "Si": 12}, "structure": {"method": "A learned potential's quench, last relaxed in r²SCAN+rVV10 by our DFT code.", "cubic_cell_side_angstrom": 10.312, "positions_angstrom": {"Al": [[2.91, 7.18, 5.77], [3.13, 5.58, 0.21], [6.88, 3.38, 10.21], [3.49, 3.98, 2.96], [9.0, 6.85, 7.5], [9.27, 4.85, 5.65], [7.22, 7.4, 2.3], [4.28, 9.37, 7.01], [3.94, 6.61, 2.81], [4.07, 3.7, 6.03], [9.9, 1.67, 6.37], [9.65, 3.85, 8.09], [0.66, 5.31, 2.46], [1.62, 4.65, 5.36], [2.78, 1.75, 3.68], [7.6, 8.48, 9.77], [4.93, 0.37, 9.75]], "B": [[9.74, 3.09, 4.1], [0.07, 8.46, 9.58], [6.92, 10.25, 1.36], [7.21, 9.97, 3.78], [0.43, 6.14, 9.65], [7.03, 5.08, 7.95], [1.21, 10.03, 4.84], [1.97, 7.48, 0.61], [5.84, 0.72, 5.42], [7.11, 5.78, 0.32], [9.31, 0.14, 0.34], [6.37, 7.72, 7.17], [9.64, 4.06, 0.17], [2.28, 9.6, 9.83]], "N": [[8.86, 2.87, 5.37], [6.74, 4.74, 1.23], [9.28, 9.37, 9.7], [9.2, 6.9, 5.57], [4.79, 10.08, 5.25], [2.85, 3.31, 4.7], [0.07, 4.36, 4.12], [5.03, 7.69, 7.63], [7.21, 0.57, 4.97], [3.35, 7.3, 1.1], [6.49, 0.3, 2.71], [6.09, 9.47, 0.39], [7.39, 6.03, 3.64], [10.16, 2.06, 8.04], [6.84, 3.1, 3.48], [5.07, 0.4, 7.97], [7.72, 8.64, 3.63], [1.38, 8.63, 0.0], [8.34, 5.04, 7.35], [5.79, 2.22, 5.93], [10.3, 1.18, 0.48], [1.35, 6.19, 0.44], [3.52, 5.52, 6.28], [1.99, 2.26, 2.1], [10.22, 7.19, 8.85], [10.19, 3.95, 1.42], [7.65, 7.05, 0.56]], "O": [[0.43, 4.46, 6.71], [2.46, 5.45, 2.93], [1.88, 0.29, 8.99], [6.6, 7.57, 5.85], [4.01, 9.64, 2.39], [3.86, 5.62, 9.02], [2.43, 0.03, 4.15], [10.26, 4.85, 9.43], [6.37, 2.05, 0.94], [1.79, 2.79, 9.76], [5.88, 5.14, 7.21], [0.59, 8.88, 4.56], [5.43, 7.57, 2.2], [0.01, 6.88, 2.96], [3.6, 7.79, 4.17], [2.72, 8.69, 6.57], [6.87, 5.23, 9.32], [9.85, 2.03, 3.24], [8.25, 0.17, 1.21], [3.65, 9.44, 10.13], [7.52, 7.85, 8.0], [3.94, 2.93, 7.56], [4.42, 2.22, 2.94], [1.41, 6.5, 5.19], [3.54, 4.06, 1.03], [4.01, 1.61, 0.19], [8.66, 3.38, 9.85], [6.37, 2.68, 8.67], [4.91, 5.07, 3.22], [0.68, 0.73, 5.52]], "Si": [[0.29, 2.32, 1.78], [6.57, 4.74, 2.92], [4.5, 6.03, 7.61], [2.88, 2.58, 0.64], [7.26, 2.32, 4.95], [5.29, 2.05, 7.65], [3.9, 9.41, 4.0], [7.71, 7.31, 4.71], [0.19, 7.33, 4.48], [0.84, 1.53, 9.29], [4.55, 8.63, 1.17], [5.99, 1.93, 2.5]]}}, "density": {"method": "The volume that VASP's r²SCAN+rVV10 gave after the learned potential's quench.", "known_error": "It was 4% from the measured density (root mean square) in 45 oxide glasses and dense films.", "g_per_cm3": 2.73}, "thermal_conductivity": {"method": "Calculated by the harmonic theory of Allen and Feldman, in r²SCAN+rVV10 without spin, by our plane-wave PAW DFT code. That relaxed the cell's atoms again at its volume, to 0.003 eV/Å, and found its force constants by perturbation theory, at 500 eV and Γ. They were interpolated to 4×4×4 wavevectors, with the long-ranged forces of the Born charges. A mode's diffusivity sums its couplings to the others by the heat flux, and we gave that sum's delta function a Gaussian's standard deviation of 1.8 meV, which is four spacings of the lower half of the modes. The modes have Bose–Einstein statistics, and the structure is frozen at every temperature. Anharmonicity, the long free paths of sound waves, any electrons' heat and a film's interfaces are left out.", "known_error": "It usually reads low, and it failed its check on films. For about 55 bulk oxide glasses at room temperature, it gave a median 0.8 of the measured value, and 0.65 to 1.1 for eight in ten. About a quarter of those were measured as diffusivities, which we multiplied by our own heat capacities. For 19 oxide and nitride films the median was 0.8 too, but that range was 0.5 to 1.6, and it predicted the changes between one laboratory's films no better than assuming none. In–Zn and In–Ga–Zn oxides read 0.45 to 0.75, and no oxide of Hf or Zr could be checked. Other temperatures are nearly unchecked, and the cold values can be much lower still, as Si₃N₄'s was at 100 K.", "at_300_k_w_per_m_k": 1.16, "along_x_y_and_z_at_300_k_w_per_m_k": [1.1, 1.21, 1.18], "by_temperature_w_per_m_k": {"100 K": 0.453, "150 K": 0.709, "200 K": 0.905, "250 K": 1.05, "300 K": 1.16, "400 K": 1.32, "500 K": 1.41, "600 K": 1.47}}, "dielectric_response": {"method": "Perturbation theory in r²SCAN+rVV10 by our DFT code, on a shifted 2×2×2 mesh, with the ions' part from the harmonic modes at Γ. One soft mode can dominate that part in a cell.", "known_error": "These weren't themselves checked against measurements. In 356 oxide cells both constants were a median 2% above those of a method in VASP, whose static constant erred by about 25% against measured oxides. That one was 1.6 to 1.8 times too high for five of nine films with much La or Zr, and only 0.4 to 0.6 of the four highest measured constants, those of Nb₂O₅, SrTa₂O₆, LaLuO₃ and a bismuth borate.", "electronic_dielectric_constant": 3.22, "static_dielectric_constant": 7.84, "mean_born_charges_e": {"Al": 2.78, "B": 2.14, "N": -2.19, "O": -1.91, "Si": 3.25}}, "run_times": ["r²SCAN+rVV10 relaxation, perturbation theory with a field and Allen–Feldman sums in our DFT code (100 atoms): 301 s on 16 vCPUs (AMD EPYC)."]}